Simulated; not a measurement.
{"formula": "Fe3Co", "space_group": "I4/mmm", "property": "optical response and colour of a metal", "method": {"name": "r²SCAN", "program": "dft", "known_error": "In our tests on 21 metals, its reflectance near 633 nm missed the measured one by 4 percentage points in the median, but by 19 to 28 in copper, TiN and AuAl₂, and in an earlier test by 38 in VN."}, "notes": ["The spectrum is that of independent particles, without local fields or spin–orbit coupling. The free electrons' damping isn't calculated, but taken as 0.1 eV. The transitions between bands are smeared by 0.1 eV, and their lifetimes, which would smooth peaks and dips, are left out.", "A reflectance is a flat surface's at normal incidence, and the colour is that of its mirror reflection in daylight. They and ε are means over polarisations. The film is free-standing and has that mean ε, and the sunlight is AM1.5G. The sphere is far smaller than the wavelength, and a value for a range is a mean over photon energy. The dip is the lowest clear local minimum from 390 to 750 nm, and its place is only rough.", "These are the figures of the magnetic order that is given, and can change much with that order. The plasma energy and colour can be far off if the moments are false.", "The lowest plasmon is taken as the first energy at which ε₁ rises through zero with an ε₂ under 2, or under 5 if that zero is sharp. The strongest peak of energy loss can lie far higher.", "The remaining notes are on the crystal's structure and ground state.", "r²SCAN puts the magnetic metals Cr, Fe and Co too low in energy beside many of their compounds, so one that has been made can seem unstable, most of all where that element is among its competing phases.", "r²SCAN can give a metal moments that are too large, or that the real one lacks, and can choose the wrong order."], "caution": "The crystal's structure or ground state is in some doubt; see the notes after the results.", "structure": {"cell": {"a": 4.018, "c": 11.35}, "sites": [["Fe", "4c", 0, 0.5, 0], ["Fe", "4d", 0, 0.5, 0.25], ["Fe", "4e", 0, 0, 0.1237], ["Co", "4e", 0, 0, 0.3742]], "relaxed_in": "r²SCAN", "starting_structure": "a calculated one from the Alexandria database"}, "values": {"unscreened_plasma_energy_of_free_electrons_eV": 5.9, "polarisation_of_plasmon_and_onset": "none, as they are those of the mean ε", "lowest_plasmon_eV": 7.05, "interband_onset_eV": null, "reflectance_percent": {"450 nm": 51, "550 nm": 55, "633 nm": 57, "650 nm": 57}, "permittivity_at_633_nm": {"ε1": -2.6, "ε2": 21}, "dip_in_reflectance": {"wavelength_nm": 410, "reflectance_percent": 50}, "interband_ε2": {"0.5 eV": 40, "0.75 eV": 31, "1 eV": 22, "1.25 eV": 22, "1.5 eV": 23, "2 eV": 20, "3 eV": 16, "5 eV": 5.8}, "plasmonic_quality_−ε1/ε2_at_633_nm": 0.13, "colour_CIELAB": {"L*": 79, "a*": 0, "b*": 3, "C*": 3}, "sunlight_absorbed_by_an_opaque_piece_percent": 38, "daylight_through_a_10_nm_film_percent": 23, "width_of_hyperbolic_range_eV": 0.0, "absorption_of_a_small_sphere_in_water_um2_per_um3": {"400 to 700 nm": 15, "700 to 1350 nm": 5.6}, "mean_interband_ε2_from_800_to_2500_nm": 26}, "ground_state": {"method": "r²SCAN", "program": "dft", "energy_above_hull_meV_per_atom": 11, "magnetic_order": "ferromagnetic"}, "notes_on_the_results": {"notes": ["The mean ε₁ first rises through zero at 2.95 eV, but with an ε₂ of 16 that is too damped to count as a plasmon. The lowest zero that is sharp, or has little loss, is the plasmon at 7.05 eV. By axis, the lowest plasmons are: 7.05 eV (a zero at 2.88 eV is too damped) across c and 7.06 eV (a zero at 3.09 eV is too damped) along c.", "Up to 8 eV, the mean ε₂ of the transitions between bands has a local peak of 6.6 at 7.6 eV. It is already over 1 at 0.3 eV, the lowest energy that is looked at, so no onset is given. A clear window, in which it stays under 1 just above the plasmon, is looked for only where the plasmon lies under 5 eV.", "The absorption of a small sphere of it in water has no strong, clear peak between 0.5 and 5 eV, but rises to 83 μm² per μm³ by 5 eV. The sphere's plasmon needs ε₁ near −3.5 and a small ε₂.", "From 3.15 eV to 3.54 eV, ε₁ is negative for one polarisation and positive for another, and that is the widest of several such stretches. But to count as hyperbolic it has to be larger in size than ε₂ in both, and no such range is 0.05 eV wide. Within that stretch it comes nearest at 3.28 eV, where ε is −0.84 + 17i across c and 0.77 + 16i along c.", "The remaining notes are on the crystal's structure and ground state.", "Another structure of this formula, one from the Materials Project in space group P4/mmm, lies 6 meV per atom below the crystal."]}, "run_times": {"this_property": ["r²SCAN single point with independent-particle optics (8 atoms, 864 k-points, 71 empty bands, spin-polarised): 41 min on 4 vCPUs (AMD EPYC)."]}}